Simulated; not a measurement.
{"formula": "Pu(OH)2Br", "space_group": "P2_1/m", "property": "relaxed structure and formation energy", "method": {"name": "r²SCAN", "program": "dft", "known_error": "On compounds of Pa to Cm in our tests, with or without rVV10, it missed over 50 measured formation enthalpies by 0.07 to 0.08 eV per atom and 147 volumes by 2.2% on average."}, "notes": ["A learned potential took the relaxation's first steps, and DFT finished it. No distortion of lower symmetry was looked for, except any that an order of spins or orbitals brings, so the crystal may be unstable against one.", "The values with spin–orbit coupling rest on a further run, with no atom moved and the spins started along c. All the others leave it out. With Pa to Cm we haven't tested the coupling's effect on the formation energy against measurement, and it can differ much between functionals and between programs.", "The hull is built from a list of measured and predicted phases of these elements, in the same method. Most of those were relaxed by a learned potential and then loosely by DFT, which in a few left the potential's cell as it was.", "In our tests the cohesive energies of Th to Cm missed by up to 1 eV per atom.", "The density takes Pu's mass number as 244.", "The formation energy leaves out zero-point energy, which matters with so much hydrogen.", "A label such as O1 counts that element's sites, in the structure's order.", "Our list of phases has no other structure of this formula, so none was compared.", "A partly filled 5f shell has several states in r²SCAN, and a calculation can end in one that is up to 0.1 eV per atom above the lowest, with another gap and another ranking of the magnetic orders.", "The moments on plutonium are the spins alone, without the orbital moment, which opposes the spin and is usually as large or larger. The real moments on plutonium, and their order, may be quite different, or they may vanish. With five 5f electrons plutonium's real moment is about 1 μB at most, and with six it is zero, so a larger spin here doesn't mean a larger real moment.", "Plutonium has no stable isotope, so this crystal is radioactive.", "Its gap is called direct or indirect in the zone of the magnetic cell, which is twice as large as the crystal's primitive cell and folds its bands. r²SCAN puts the filled 5f levels of plutonium too high and the empty ones too low, so the real gap may be much wider than r²SCAN's, as it was by 1.5 to 2 eV in our tests of three dioxides.", "With spin–orbit coupling a gap in r²SCAN is usually too narrow, so it needn't be nearer the real one than the gap without.", "r²SCAN can choose the wrong magnetic order, or give one to a crystal that really has none."], "caution": "Some of these results are doubtful; see the notes after them.", "structure": {"cell": {"a": 6.271, "b": 3.944, "c": 7.104, "beta": 113.03}, "sites": [["Pu", "2e", 0.1873, 0.25, 0.3726], ["O", "2e", 0.072, 0.25, 0.6576], ["O", "2e", 0.6053, 0.25, 0.4306], ["H", "2e", 0.1957, 0.25, 0.7924], ["H", "2e", 0.6123, 0.25, 0.2969], ["Br", "2e", 0.7332, 0.25, 0.9435]], "relaxed_in": "r²SCAN", "before_relaxation": {"source": "a calculated one, made by putting other elements into a structure from the Materials Project or the Crystallography Open Database and relaxing it with the learned potential PET-OMat", "space_group": "P2_1/m", "cell": {"a": 6.343, "b": 3.964, "c": 7.031, "beta": 113.73}, "sites": [["Pu", "2e", 0.1895, 0.25, 0.3791], ["O", "2e", 0.0671, 0.25, 0.6621], ["O", "2e", 0.6009, 0.25, 0.4252], ["H", "2e", 0.1894, 0.25, 0.8028], ["H", "2e", 0.5981, 0.25, 0.2849], ["Br", "2e", 0.743, 0.25, 0.9412]]}}, "values": {"formation_energy_eV_per_atom": -2.033, "energy_above_hull_meV_per_atom": 0, "cohesive_energy_eV_per_atom": 4.52, "band_gap_eV": 0.79, "gap_is_direct": true, "least_direct_gap_eV": 0.79, "density_g_per_cm3": 7.35, "volume_Å3_per_atom": 13.48, "magnetic_order": "antiferromagnetic", "kind_of_order_is_decided_in_this_method": false, "net_moment_μB_per_formula_unit": 0.0, "formation_energy_with_spin_orbit_eV_per_atom": -2.012, "band_gap_with_spin_orbit_eV": 0.54, "dimensions_of_bonding": 3, "is_polar": false, "nearest_neighbours_Å": {"O–H": 0.97, "Pu–O": 2.4, "H–Br": 2.64}, "neighbours": {"Pu": "6 O at 2.40 to 2.51 Å and 3 Br (2 at 3.17 and 1 at 3.26 Å)", "O1": "1 H at 0.97 Å and 3 Pu (1 at 2.40 and 2 at 2.51 Å)", "O2": "1 H at 0.97 Å and 3 Pu (2 at 2.47 and 1 at 2.49 Å)", "H1": "1 O at 0.97 Å, facing 2 Br at 2.64 Å (O–H···Br 123°)", "H2": "1 O at 0.97 Å, facing 1 Br at 2.89 Å (O–H···Br 168°)", "Br": "2 H at 2.64 Å (bonded to other atoms) and 3 Pu (2 at 3.17 and 1 at 3.26 Å)"}, "shortest_distances_of_other_pairs_Å": {"Pu–Pu": 3.94}, "lowest_mixture_of_other_formulas": [{"formula": "PuBr3·6H2O", "space_group": "P2/c", "share_of_atoms": 0.524, "formation_energy_eV_per_atom": -1.247}, {"formula": "PuOBr", "space_group": "P4/nmm", "share_of_atoms": 0.286, "formation_energy_eV_per_atom": -2.922, "structure_is_from": "the Materials Project"}, {"formula": "PuO2", "space_group": "Fm-3m", "share_of_atoms": 0.143, "formation_energy_eV_per_atom": -3.581, "structure_is_from": "the Materials Project"}, {"formula": "H2", "share_of_atoms": 0.048}], "energy_above_that_mixture_meV_per_atom": -33}, "notes_on_the_results": {"notes": ["Through its 6 O and 3 Br, Pu shares faces with 2 Pu, and edges with 6 Pu.", "The formation energy is relative to distorted δ-Pu (not its usual form, antiferromagnetic in r²SCAN, unlike the real metal), O₂ molecules, H₂ molecules and solid Br₂.", "The magnetic order is undecided, since the lowest states are too close to rank with confidence.", "The gap depends on the order: in r²SCAN and on the same k-points, another state, with a net moment of 5.0 μB per formula unit, has a gap that is 0.12 eV narrower.", "Spin–orbit coupling changes the gap by at most a third, and on average narrows the direct gaps by under a third of the least one, so the bands are taken not to be inverted by it."]}, "run_times": {"relaxation_and_ground_state": ["r²SCAN single point, 8 runs (12 atoms, spin-polarised): from 26 s (120 k-points, light settings) to 75 s (140 k-points, light settings) on 4 vCPUs (Intel Xeon), summing to 6.8 min.", "r²SCAN single point, 15 runs (spin-polarised): from 10 s (24 atoms, 60 k-points, light settings) to 1.8 min (24 atoms, 144 k-points) on 16 vCPUs, summing to 7.7 min.", "r²SCAN relaxation (12 atoms, 120 k-points, spin-polarised, 10 steps): 72 s on 16 vCPUs (Intel Xeon).", "r²SCAN relaxation (24 atoms, 60 k-points, spin-polarised, 12 steps): 12 min on 32 vCPUs (Intel Xeon).", "r²SCAN relaxation, with its SCF unconverged (24 atoms, 60 k-points, spin-polarised): 55 s on 16 vCPUs (Intel Xeon).", "r²SCAN single point with band energies, 3 runs (24 atoms, spin-polarised): from 33 s (40 k-points, bands at 14 k-points) to 93 s (144 k-points, bands at 130 k-points) on 16 vCPUs (Intel Xeon), summing to 3.1 min.", "r²SCAN+SOC single point with band energies, 2 runs (24 atoms, 40 k-points): 7.0 min (bands at 14 k-points) and 24 min (with a search for the band edges over many further k-points) on 16 vCPUs (Intel Xeon).", "Together these used 19 vCPU-hours."]}}